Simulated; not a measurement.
{"material": "amorphous SiO₂/largely crystalline HfO₂ with an oxide layer of 75% Yb and 25% Mg", "family": "dipole layers between amorphous silica and largely crystalline hafnia", "design": {"dopant": "Mg", "codopant": "Yb", "share": 75}, "added_cations_1e14_per_cm2": {"Mg": 1.81, "Yb": 5.44}, "method": "Learned potentials made this structure. NEP89 quenched the two films, and PET-MAD relaxed them, and then, with every mass set to 25 u, melted the middle of the stack at 5000 K, held it at 3200 K for 4.5 ps, cooled it to 1400 K in 9 ps and then to 100 K, and relaxed it. r²SCAN in VASP at 420 eV (PAW, Γ point, dipole correction) then relaxed it for up to 12 steps, towards 0.12 eV/Å. Atoms tagged 0 stayed where the potentials put them, and those tagged 2 moved as one body. A threshold shift is the vacuum step of a blank, which is the same stack with a layer of HfO₂, less this stack's. The learned potential is poor for open 4f shells, so it melted Lu in place of Yb, and only the DFT relaxation tells the two apart. There Yb is trivalent, with its 4f electrons held in the core, so their levels are left out of the gap. Our DFT code has no PAW file of Eu, Gd or Yb with 4f in the core, so VASP calculated these cells. The undoped ones are our DFT code's.", "check_against_measurements": {"summary": "This method missed its check against measured shifts twice. At first, against the stack with no layer, only three of La, Al, Y, Mg and Sc had the right sign, where four were asked. The blank was brought in after that, and Ti, Ta, Sr and three lanthanides were tried, the last with Y standing in for them in the melt. Differences between layers were then 0.32 V off (root mean square), where 0.25 was allowed and predicting no change gives 0.44. Against the blank, ten of the 11 shifts were too negative, and two of the three measured as positive weren't reproduced. The most negative shift was about twice the largest reported for it, and for the four new elements with negative measured shifts, differences were no better than predicting none. So the check supports a large change's direction, and not its size. Most measured doses are unknown, and two values are inferred from abstracts. The other elements, and the gap, thickness and energy, are unchecked.", "properties": {"threshold shift": {"bar": "missed, with differences between layers 0.32 V off, where 0.25 was allowed and predicting no change gives 0.44, and two of three measured positive shifts not reproduced", "least_change_taken_as_resolved": "0.75 V"}}}, "limits": "There is no silicon channel, gate metal or fixed charge, and the layer was put at the interface by hand. The potentials have no explicit long-range electrostatics. PET-MAD's energies favour large dipoles more than r²SCAN's do, so it probably exaggerates differences between layers. The slab's free faces can set its gap. The melt's height is fixed by an assumed volume for each oxide, which the added thickness mostly repeats.", "zero_of_the_shifts": "The blank only adds HfO₂ to HfO₂, which should shift nothing, yet its vacuum step lies 0.26 ± 0.05 V from that of the stack with no layer, for an unknown cause. So the zero of these shifts is unsure by about that much, and those from the blank were mostly more negative than the measured ones.", "cells": 126, "threshold_shift_V": {"mean": -0.277, "standard_error": 0.067}, "added_thickness_angstrom": {"mean": 2.196, "standard_error": 0.023}, "slab_gap_r2SCAN_plus_HSE06_opening_eV": {"mean": 4.974, "standard_error": 0.052}, "energy_per_cation_from_crystalline_oxide_eV": {"mean": 0.157, "standard_error": 0.033}, "single_cells_shifts_V": [0.3, -0.1, -0.36, -1.36, -1.39, -1.81, -0.75, -0.02, -1.16, -0.67, -1.26, 0.62, -0.16, -0.2, -1.27, 0.04, -0.95, -1.31, 0.87, -0.24, 0.32, -0.05, -0.01, 0.14, -0.5, -0.15, -0.71, -1.11, -0.86, 0.78, -1.7, -0.71, -0.84, -0.09, -0.16, -1.7, -1.98, -0.34, -0.13, -0.05, 0.13, 0.22, -0.47, -0.02, -1.14, -0.34, 1.21, 0.97, -1.33, 0.0, -0.14, 1.03, -0.99, -1.59, 0.74, -0.26, -1.23, -0.66, -1.19, -0.31, -0.8, 0.21, -0.14, -1.43, -0.31, 0.38, -0.34, 0.5, 0.1, -0.8, 0.78, 0.59, 0.29, 0.29, 0.11, -0.45, -0.42, -0.73, -0.27, 0.3, 0.52, -0.5, -0.12, 0.83, 0.59, 0.39, 0.58, -1.22, 0.34, 1.44, -0.41, 1.54, -0.07, 0.14, 1.37, -1.04, -0.03, -1.2, -0.21, -1.21, -0.39, -0.89, -0.58, 0.73, 0.76, -1.28, -0.65, -0.87, 0.37, -0.21, -0.95, 0.54, -0.62, 0.82, 0.19, -0.17, -1.42, 0.82, -0.73, -0.68, -0.38, -1.08, -0.93, -0.56, 0.16, -0.13], "report": "Means over 126 cells, each ± its standard error. Of its oxygens, 54% also bind Si and 50% Hf. Its depths have a standard deviation of 2.2 Å.\nYb: effective coordination number 5.1, with Yb–O bonds of 2.20 Å. Of its oxygens, 49% also bind Si and 58% Hf. Its depths have a standard deviation of 2.0 Å.\nAgainst the stack with no layer, Si–O–Si bridges change by −3.6 ± 0.2 a cell, and oxygens on just one Si by +7.2 ± 0.4. Against the blank, whose HfO₂ itself opens about two bridges, they change by −1.5 ± 0.2 and +3.1 ± 0.4.\nThickness added to the stack with no layer: +2.20 ± 0.02 Å. The melt was held 2.31 Å taller, by an assumed 31.9 Å³ for each added cation with its oxygen, so this thickness mostly repeats an input.\nGap of the whole slab: 4.97 ± 0.05 eV, against 5.09 in the blank. It is r²SCAN's mean of 3.88 eV, plus the 1.10 eV that HSE06 adds in 4 of the cells.\nIn r²SCAN the highest filled state lies 92% on O, with 23% in the two unmelted outer layers. In r²SCAN the lowest empty state lies 67% on Hf, 21% on O, 7% on Yb, with 63% in the two unmelted outer layers. A state's shares are of its weight inside VASP's PAW spheres, and another division would give other shares.\nEnergy to take in a cation from MgO (space group 225, relaxed in r²SCAN in VASP) and Yb₂O₃ (space group 206, relaxed in r²SCAN in VASP): +0.16 ± 0.03 eV. It includes what the fast quench leaves in the glass.\nThe learned potential is poor for open 4f shells, so it melted Lu in place of Yb, and only the DFT relaxation tells the two apart. The undoped ones are our DFT code's.\nr²SCAN's root mean square force on the melted atoms was 0.21 eV/Å before it relaxed them. The largest force left in a cell has a median of 0.14 eV/Å, and is at most 1.31.", "run_times": ["melt and quench of 2 cells with the learned potential PET-MAD, 64 runs (163 atoms): 2,110 to 5,695 s each on 4 vCPUs (AMD EPYC, Intel Xeon).", "r²SCAN relaxation in VASP, 128 runs (163 atoms): 940 to 15,876 s each on 16 vCPUs (AMD EPYC, Intel Xeon).", "HSE06 single point in VASP, 4 runs (163 atoms): 1,570 to 2,206 s each on 16 vCPUs (AMD EPYC)."]}